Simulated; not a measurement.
{"formula": "NbFe4P2", "space_group": "P4_2/mnm", "property": "magnetic ground state among collinear orders", "method": {"name": "r²SCAN", "program": "dft", "known_error": "On metals of V to Ni other than oxides and halides in our tests, it told rightly whether a magnet has a net moment or is an antiferromagnet in 82 of 96, made strong magnets' net moments 14% too large on average, and gave moments to 13 of 22 that have no magnetic order. Its competing phases and elements may have used any of our builds. Put on one zero, their energies agreed within 0.13 meV per atom in nine of ten, but about one magnetic run in fifty ended in another state."}, "notes": ["The moments are spins alone, and a site's is that within a sphere whose radius is about 0.4 of its atom's shortest bond.", "Moments that are too large can reverse the polarisation's sign, as they do in iron.", "r²SCAN puts the magnetic metals Cr, Fe and Co too low in energy beside many of their compounds, so one that has been made can seem unstable, most of all where that element is among its competing phases.", "In our tests r²SCAN made most magnetic metals' net moments too large, a few by over half. A weak moment can be several times too large, and even a large one may not be real."], "caution": "Some of these results are doubtful; see the notes after them.", "values": {"magnetic_order": "ferromagnetic", "kind_of_order_is_decided_in_this_method": true, "net_moment_μB_per_formula_unit": 8.78, "magnetisation_T": 1.21, "site_moments_μB": {"Nb": 0.08, "Fe": 2.26, "P": -0.06}, "spin_polarisation_at_fermi_level_percent": -39, "list_of_orders": [{"order": "parallel spins", "energy_meV_per_magnetic_atom": 0}, {"order": "spins opposed in none of the Fe–Fe pairs at 2.40 Å, none at 2.52 Å, half at 2.55 Å and all at 4.16 Å", "energy_meV_per_magnetic_atom": 67}, {"order": "spins opposed in 1/4 of the Fe–Fe pairs at 2.40 Å, 1/4 at 2.52 Å, 1/4 at 2.55 Å and half at 4.16 Å", "energy_meV_per_magnetic_atom": 75}, {"order": "spins opposed in none of the Fe–Fe pairs at 2.40 Å, all at 2.52 Å, half at 2.55 Å and none at 4.16 Å", "energy_meV_per_magnetic_atom": 92}, {"order": "spins opposed in all of the Fe–Fe pairs at 2.40 Å, none at 2.52 Å, none at 2.55 Å and all at 4.16 Å", "energy_meV_per_magnetic_atom": 164}]}, "structure": {"cell": {"a": 6.831, "c": 3.637}, "sites": [["Nb", "2a", 0, 0, 0], ["Fe", "8i", 0.1606, 0.5912, 0], ["P", "4f", 0.2879, 0.2879, 0]], "relaxed_in": "r²SCAN", "starting_structure": "a calculated one, made by putting other elements into a structure from the Materials Project or the Crystallography Open Database and relaxing it with the learned potential PET-OMat"}, "ground_state": {"method": "r²SCAN", "program": "dft", "energy_above_hull_meV_per_atom": 73}, "notes_on_the_results": {"notes": ["By their coarse meshes of k-points, the list's energies can be several meV off.", "The polarisation is averaged over about 0.1 eV, and is negative since it favours the minority spin.", "This is the lowest state found from 23 collinear starts. The list's distances and energies, per Fe, are from rougher runs with fewer k-points, on the structure relaxed from parallel spins. With the two compared states relaxed and with the full k-points, the best other state of short period lies 65 meV per Fe higher. An order that turns over less often, as with two layers up and two down, or unevenly, as with one spin in four, lies closer to parallel spins, at +57 meV per Fe with the full k-points, but isn't counted as the best other state. The list leaves out further states, from +95 up."]}}